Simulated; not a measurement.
{"formula": "Zr7Ta", "space_group": "Fm-3m", "property": "Bader charges", "method": {"name": "r²SCAN, with Bader's analysis of the density", "program": "our DFT code", "known_error": "In our tests on over 100 crystals, our DFT code's and VASP's mean charges of an element differed by 0.01 e in the median, and by about 0.3 e at most, in perchlorates, where our DFT code's match a calculation with all the electrons."}, "notes": ["Sites are numbered by element in the order of the structure's list, and are given only where an element's atoms differ by 0.05 e or more.", "A Bader charge is not an oxidation state: in a salt it's usually smaller, and in an alloy it also counts how the atoms share the space.", "Our own script averages the atoms' charges, and gives any maximum of the density on a bond between two like atoms of a non-metal or metalloid to those atoms.", "Electrons between the atoms, as in an electride, count as an atom's unless the density has a maximum there.", "The values leave out spin–orbit coupling."], "structure": {"cell": {"a": 8.965}, "sites": [["Zr", "4a", 0, 0, 0], ["Zr", "24d", 0, 0.25, 0.25], ["Ta", "4b", 0.5, 0.5, 0.5]], "relaxed_in": "r²SCAN", "starting_structure": "a calculated one from the Alexandria database"}, "values": {"mean_charges_e": {"Zr": 0.28, "Ta": -1.85}, "charges_of_unlike_sites_e": {"Zr1": 0.03, "Zr2": 0.33}, "mean_basin_volumes_Å3": {"Zr": 21.0, "Ta": 32.3}, "electrons_outside_the_atoms_per_formula_unit": 0.14}, "ground_state": {"method": "r²SCAN", "program": "our DFT code", "energy_above_hull_meV_per_atom": 137, "magnetic_order": "none"}, "notes_on_the_results": {"notes": ["The density has maxima away from the nuclei, whose 0.14 electrons per formula unit belong to no atom."]}, "run_times": {"this_property": ["Our DFT code, r²SCAN single point with Bader charges (8 atoms, 8×8×8 k-mesh): 52 s on 4 vCPUs (Intel Xeon)."]}}